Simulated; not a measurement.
{"reaction": "CoEt(CO)4 → CoEt(CO)3 + CO", "what": "Loss of CO from tetracarbonyl(ethyl)cobalt as a neutral molecule, in the gas", "ligands": {"Et": "ethyl", "CO": "carbonyl"}, "about": "Each species is calculated as one uncharged molecule in vacuum, in its lowest form found, whatever its form in a real solid, liquid or vapour. Molecules are chosen to fill series, and some have never been made.", "series": ["Loss of CO from Co(CO)4Z as a neutral molecule, in the gas"], "method": {"program": "Our DFT code, in Gaussian basis sets, with all electrons and scalar relativity (X2C).", "structures": "Shapes, conformers and spins were searched with the learned potential OrbMol-v2. The lowest few of each spin were then relaxed in PBE0-D3(BJ), which also gave the harmonic vibrations. That used x2c-TZVPPall on C and H, and the energies' basis on other atoms.", "energies": "Single points on those structures, each with a search for lower electronic states, in x2c-TZVPPall (quadruple zeta from K on) with added diffuse functions, and with no counterpoise correction. Open shells are unrestricted, and so is a singlet where that lowers it. Each species has the spin that is lowest in ωB97M-V, which is the main method. ωB97M(2) is a double hybrid. Its second-order term can fail badly for a partly filled d shell, above all in the first row.", "CCSD(T)": "On restricted Hartree–Fock orbitals, in x2c-TZVPPall, plus MP2's change on going to x2c-QZVPPall with added diffuse functions. Hf to Hg instead have cc-pwCVTZ-PP and cc-pwCVQZ-PP, with core potentials. The valence is correlated, with any shells just under it, and the rest is frozen. It isn't extrapolated to a complete basis.", "ωB97M-V in PySCF": "A repeat in a second code, PySCF, on the same structures, in def2-TZVPPD, which has core potentials beyond Kr and otherwise no relativity.", "thermal_terms": "An ideal gas at 1 bar, of rigid rotors with PBE0-D3(BJ)'s unscaled harmonic vibrations. The entropy of modes under about 100 cm⁻¹ is damped by Grimme's formula. Only one conformer counts, so entropies and free energies of floppy molecules are rough. All the methods share these terms, and the spin–orbit shift.", "charges_and_bond_orders": "Intrinsic charges and spin populations come from our DFT code's own form of intrinsic atomic orbitals, and bond orders are Wiberg–Mayer indices in similar orbitals.", "spin_orbit_coupling": "Only degenerate radicals' first-order lowering is counted, from their PBE0 orbitals, or for a free atom from our DFT code's built-in PBE atom."}, "check_against_measurements": "On 25 measured binding enthalpies of neutral ligands (mostly CO on transition metals, and amines and ethers on group 13), ωB97M-V is off by a mean of 13 kJ/mol (12%), and misses the marks that were set beforehand. Its changes between like molecules are 52% off, and 23 of the 27 clear ones have the right sign. The other methods' mean errors are PBE0-D3(BJ) 14% (a miss), r²SCAN-D4 17% (a miss), ωB97M(2) 27% (a miss), CCSD(T) 9.9% on 18. CCSD(T)'s leaves out 2 cases with a free Cu atom or opposed spins, withheld by a rule made after this check showed that such values can be far off.", "check_of_the_search": "Of 139 random reactions that were searched again, with 2.5 times the effort and other random starts, 0 of 263 species and 2 of 32 saddles came out over 4 kJ/mol lower. The largest fall in a barrier was 41 kJ/mol (13%). The reaction enthalpies moved by a mean of 0.1 kJ/mol (0.04%). That leaves out 1 whose repeat hadn't ended.", "doubts": ["Some of these results are doubtful; see the notes after them."], "products_less_reactants": {"enthalpy_at_298_K_kJ_per_mol": {"ωB97M-V": 84.1, "PBE0-D3(BJ)": 100.6, "r²SCAN-D4": 113.9, "ωB97M(2)": 105.9, "CCSD(T)": 89.3, "ωB97M-V in PySCF": 79.4}, "agreement": "The 6 values agree on its sign. They span 34 kJ/mol, or 41% of ωB97M-V's.", "its_parts_kJ_per_mol": {"ωB97M-V electronic energy": 92.3, "spin–orbit shift": 0.0, "PBE0-D3(BJ) zero-point energy": -9.8, "heating to 298 K": 1.6}, "PBE0-D3(BJ)_entropy_at_298_K_J_per_mol_K": 147, "ωB97M-V_Gibbs_energy_at_1_bar_kJ_per_mol": {"298 K": 40, "500 K": 9, "700 K": -21}, "D3(BJ)_dispersion's_part_of_PBE0's_value_kJ_per_mol": 9.1}, "the_broken_bond_in_PBE0-D3(BJ)": {"ligand": "CO", "distances_Å": {"Co–C": 1.779}, "bond_order": 0.65, "relaxed_force_constant_N_per_m": 251, "ligand's_intrinsic_charge_e": -0.13, "ligand's_Bader_charge_e": -0.12, "electronic_energy_to_part_the_unrelaxed_fragments_kJ_per_mol": 180, "their_relaxation_afterwards_kJ_per_mol": {"the rest": -71, "the ligand": -1}}, "repeat_with_ωB97M-V's_structures": {"reaction": {"enthalpy_at_298_K_kJ_per_mol": {"ωB97M-V": 83.2, "PBE0-D3(BJ)": 99.0, "r²SCAN-D4": 112.1, "ωB97M(2)": 104.6}, "change_from_the_first_kJ_per_mol": {"ωB97M-V electronic energy": 0.4, "zero-point energy": -1.5}}}, "ceilings_on_the_rate": {"method": "A rough ceiling, as no path was searched: the equilibrium constant, times the rate at which the two products would rejoin if every collision of hard spheres 5 Å across did so, and at most kT/h. A barrier to rejoining, a change of spin or the need to line up makes the real rate lower, perhaps by powers of ten. It's the forward rate alone, in the high-pressure limit, so a small molecule at a reactor's pressure can be far slower, and a surface far faster. The rates aren't checked against measurements, and an error of 10 kJ/mol changes one 8-fold at 300 °C. The methods share their entropies, whose error can be tenfold too, and isn't in the spread.", "200 °C": {"log10_of_the_rate_per_s": {"ωB97M-V": 8.4, "PBE0-D3(BJ)": 6.6, "r²SCAN-D4": 5.1, "ωB97M(2)": 6.0, "CCSD(T)": 7.8}, "spread_across_methods_in_powers_of_ten": 3.3, "in_ωB97M-V": {"set_by": "the products' parting", "ΔH_kJ_per_mol": 83, "log10_of_the_prefactor_of_exp(−ΔH/RT)_per_s": 17.5}}, "300 °C": {"log10_of_the_rate_per_s": {"ωB97M-V": 10.0, "PBE0-D3(BJ)": 8.5, "r²SCAN-D4": 7.3, "ωB97M(2)": 8.0, "CCSD(T)": 9.5}, "spread_across_methods_in_powers_of_ten": 2.7, "in_ωB97M-V": {"set_by": "the products' parting", "ΔH_kJ_per_mol": 82, "log10_of_the_prefactor_of_exp(−ΔH/RT)_per_s": 17.5}}, "400 °C": {"log10_of_the_rate_per_s": {"ωB97M-V": 11.1, "PBE0-D3(BJ)": 9.8, "r²SCAN-D4": 8.8, "ωB97M(2)": 9.4, "CCSD(T)": 10.7}, "spread_across_methods_in_powers_of_ten": 2.3, "in_ωB97M-V": {"set_by": "the products' parting", "ΔH_kJ_per_mol": 81, "log10_of_the_prefactor_of_exp(−ΔH/RT)_per_s": 17.4}}}, "species": [{"species": "CoEt(CO)4", "name": "tetracarbonyl(ethyl)cobalt", "formula": "C6H5CoO4", "spin": "singlet", "spins_tried": ["singlet", "triplet"], "starts_relaxed": {"by the learned potential": 29, "by DFT, until clearly higher": 3}, "in_PBE0-D3(BJ)": {"bonds_to_the_centre": [{"ligand": "Et", "count": 1, "distances_Å": {"Co–C": 2.073}, "bond_order": 0.55, "relaxed_force_constant_N_per_m": 144, "ligand's_intrinsic_charge_e": -0.17}, {"ligand": "CO", "count": 4, "distances_Å": {"Co–C": 1.775}, "bond_order": 0.71, "relaxed_force_constant_N_per_m": 284, "ligand's_intrinsic_charge_e": -0.09}], "angles_degrees": {"C–Co–C": [84, 96, 117, 122, 180]}, "centre's_charge_e": {"intrinsic": 0.68, "Bader": 0.61}, "dipole_moment_D": 0.37, "highest_filled_level_eV": -7.38, "orbital_gap_eV": 6.49, "zero_point_energy_kJ_per_mol": 262.4, "entropy_at_298_K_J_per_mol_K": 465, "strongest_harmonic_infrared_bands_[cm⁻¹,km/mol]": [[590, 63], [601, 202], [2121, 2178], [2138, 556], [2198, 223]], "atoms_Å": "Co 0.000 0.000 0.000; C 1.091 1.120 -2.630; C 0.443 -0.106 -2.022; H 0.461 2.007 -2.553; H 1.281 0.949 -3.695; H 2.050 1.359 -2.167; H 1.089 -0.976 -2.139; H -0.497 -0.328 -2.526; C -0.376 0.102 1.732; O -0.615 0.172 2.838; C -0.615 -1.652 -0.242; O -0.992 -2.702 -0.457; C 1.755 0.198 0.189; O 2.884 0.303 0.267; C -1.053 1.343 -0.489; O -1.729 2.184 -0.847"}}, {"species": "CoEt(CO)3", "name": "tricarbonyl(ethyl)cobalt", "formula": "C5H5CoO3", "spin": "singlet", "spins_tried": ["singlet", "triplet"], "starts_relaxed": {"by the learned potential": 50, "by DFT, until clearly higher": 5}, "in_PBE0-D3(BJ)": {"bonds_to_the_centre": [{"ligand": "Et", "count": 1, "distances_Å": {"Co–C": 1.959}, "bond_order": 0.57, "relaxed_force_constant_N_per_m": 210, "ligand's_intrinsic_charge_e": -0.17}, {"ligand": "CO", "count": 3, "distances_Å": {"Co–C": 1.758}, "bond_order": 0.78, "relaxed_force_constant_N_per_m": 264, "ligand's_intrinsic_charge_e": -0.16}], "angles_degrees": {"C–Co–C": [90, 97, 126, 165]}, "centre's_charge_e": {"intrinsic": 0.61, "Bader": 0.58}, "dipole_moment_D": 2.63, "highest_filled_level_eV": -6.92, "orbital_gap_eV": 5.4, "zero_point_energy_kJ_per_mol": 239.2, "entropy_at_298_K_J_per_mol_K": 415, "strongest_harmonic_infrared_bands_[cm⁻¹,km/mol]": [[569, 62], [604, 116], [2098, 1366], [2112, 766], [2173, 434]], "atoms_Å": "Co 0.000 0.000 0.000; C -0.319 -1.276 1.766; C -1.422 -0.397 1.289; H -0.534 -2.340 1.695; H 0.644 -1.182 1.113; H 0.057 -1.024 2.755; H -1.705 0.406 1.961; H -2.297 -0.909 0.904; C 0.026 1.668 0.555; O -0.024 2.764 0.861; C 1.515 0.042 -0.899; O 2.487 0.078 -1.488; C -1.007 -0.635 -1.294; O -1.699 -0.967 -2.136"}}, {"species": "CO", "name": "carbon monoxide", "formula": "CO", "smiles": "[C-]#[O+]", "spin": "singlet"}], "notes_on_the_results": {"doubts": ["CCSD(T) is unsure for CoEt(CO)4, whose T1 diagnostic is 0.047.", "CCSD(T) is unsure for CoEt(CO)3, whose T1 diagnostic is 0.050."]}, "run_times": ["search over shapes, conformers and spins, with the learned potential OrbMol-v2, 3 runs (2 to 16 atoms): 11 to 150 s each on 4 vCPUs (AMD EPYC, Intel Xeon).", "PBE0-D3(BJ) relaxations and vibrations, in our DFT code, 2 runs (14 to 16 atoms): 682 to 733 s each on 8 vCPUs (AMD EPYC).", "single points in four functionals, with PBE0's charges and bond orders, in our DFT code, 4 runs (14 to 16 atoms): 162 to 467 s each on 8 vCPUs (AMD EPYC, Intel Xeon).", "PBE0-D3(BJ) relaxations and vibrations, in our DFT code (2 atoms): 6 s on 4 vCPUs (AMD EPYC).", "single points in four functionals, with PBE0's charges and bond orders, in our DFT code, 2 runs (2 atoms): 9 to 10 s each on 4 vCPUs (AMD EPYC).", "CCSD(T) in a triple-zeta basis, and MP2 in a quadruple-zeta one, in our DFT code, 2 runs (14 to 16 atoms): 559 to 1,009 s each on 16 vCPUs (AMD EPYC).", "CCSD(T) in a triple-zeta basis, and MP2 in a quadruple-zeta one, in our DFT code (2 atoms): 3 s on 4 vCPUs (AMD EPYC).", "PBE0-D3(BJ) single points of the two unrelaxed fragments, in our DFT code (14 atoms): 46 s on 4 vCPUs (AMD EPYC).", "ωB97M-V relaxation and vibrations, in our DFT code, 2 runs (14 to 16 atoms): 243 to 726 s each on 16 vCPUs (AMD EPYC, Intel Xeon).", "ωB97M-V relaxation and vibrations, in our DFT code (2 atoms): 14 s on 4 vCPUs (AMD EPYC)."]}